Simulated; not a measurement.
{"formula": "Zr2NiGe", "space_group": "P2_1/m", "property": "electric field gradients and quadrupole couplings", "method": {"name": "r²SCAN", "program": "our DFT code", "known_error": "In our tests on 74 crystals, 83 quadrupole couplings of various elements lay typically 10% from the measured ones, and within 25% four times in five, though small ones can be far off."}, "notes": ["The gradients are for atoms at rest. Vzz is the tensor's principal value of largest size. A coupling is the size of eQVzz/h, for the isotope's tabulated quadrupole moment Q (Stone, IAEA, INDC(NDS)-0833, 2021). A site's number counts its element's sites in the structure's order.", "The gradient at Ni is less sure than the known error says. In our repeats of gradients over 0.3 × 10²¹ V/m² that passed our other checks, our DFT code's and VASP's sizes differed by over a quarter at 17 of 48 sites of Ni and 12 of 44 of Ir, against 4% of all others."], "caution": "Some of these results are doubtful; see the notes after them.", "values": {"sites": {"Zr1": {"Vzz_1e21_V_per_m2": -3.51, "asymmetry": 0.1, "isotope": "91Zr", "quadrupole_coupling_size_MHz": 14.9, "highest_NQR_line_MHz": 4.47}, "Zr2": {"Vzz_1e21_V_per_m2": -0.31, "asymmetry": 0.78, "isotope": "91Zr", "quadrupole_coupling_size_MHz": 1.3, "highest_NQR_line_MHz": 0.357}, "Ni": {"Vzz_1e21_V_per_m2": 0.58, "asymmetry": 0.43, "isotope": "61Ni", "quadrupole_coupling_size_MHz": 2.26, "highest_NQR_line_MHz": 1.16}, "Ge": {"Vzz_1e21_V_per_m2": -1.99, "asymmetry": 0.48, "Vzz_axis": "along a", "isotope": "73Ge", "quadrupole_coupling_size_MHz": 9.43, "highest_NQR_line_MHz": 1.54}}}, "structure": {"cell": {"a": 5.407, "b": 3.747, "c": 7.577, "beta": 110.99}, "sites": [["Zr", "2e", 0.2095, 0.25, 0.4393], ["Zr", "2e", 0.2169, 0.25, 0.9152], ["Ni", "2e", 0.6533, 0.25, 0.2956], ["Ge", "2e", 0.6584, 0.25, 0.7918]], "relaxed_in": "r²SCAN", "starting_structure": "a calculated one from the Alexandria database"}, "ground_state": {"method": "r²SCAN", "program": "our DFT code", "energy_above_hull_meV_per_atom": 44, "magnetic_order": "none"}, "notes_on_the_results": {"notes": ["By Löwdin's projections, Ge's p orbital along the axis of Vzz holds 1.15 electrons, and the two across it 1.12 each on average. These counts move charge from anions to cations, so they compare only between sites with like neighbours, and to about 0.03 electron. In our tests an imbalance of under 0.2 electron followed the gradient poorly.", "At Zr1, Zr2 and Ni, a coarser mesh of k-points may change the gradient by up to a quarter, or by 0.04 × 10²¹ V/m² where it is small."]}, "run_times": {"this_property": ["Our DFT code, r²SCAN single point with electric field gradients, 2 runs (8 atoms): 26 s (1,350 k-points) and 47 s (2,688 k-points) on 16 vCPUs (AMD EPYC).", "Our DFT code, r²SCAN single point (8 atoms, 630 k-points): 21 s on 16 vCPUs (AMD EPYC).", "Together these used 25 vCPU-minutes."]}}